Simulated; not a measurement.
{"formula": "CaFe2Ga2C", "space_group": "P4/mmm", "property": "band gap", "method": {"name": "HSE06, without phonons or spin–orbit coupling", "program": "dft", "known_error": "In our tests HSE06 closed several narrow gaps, of up to 0.3 eV, and an optical one of 0.75 eV. A zero can also be false where the real crystal has a lower symmetry."}, "notes": ["The remaining notes are on the crystal's structure and ground state.", "r²SCAN puts the magnetic metals Cr, Fe and Co too low in energy beside many of their compounds, so one that has been made can seem unstable, most of all where that element is among its competing phases.", "r²SCAN can give a metal moments that are too large, or that the real one lacks, and can choose the wrong order."], "caution": "The crystal's structure or ground state is in some doubt; see the notes after the results.", "structure": {"cell": {"a": 3.898, "c": 5.661}, "sites": [["Ca", "1a", 0, 0, 0], ["Fe", "2e", 0, 0.5, 0.5], ["Ga", "2h", 0.5, 0.5, 0.2236], ["C", "1b", 0, 0, 0.5]], "relaxed_in": "r²SCAN", "starting_structure": "a calculated one from the Alexandria database"}, "values": {"band_gap_eV": 0.0}, "ground_state": {"method": "r²SCAN", "program": "dft", "energy_above_hull_meV_per_atom": 168, "band_gap_eV": 0.0, "magnetic_order": "antiferromagnetic"}, "notes_on_the_results": {"notes": ["The valence and conduction bands overlap, by at least 0.30 eV.", "HSE06's result is from a start with a U on the d or f orbitals (but none in the result), which ends 27 meV per atom below the usual start, with no atom moved.", "The remaining notes are on the crystal's structure and ground state.", "In its magnetic order, a distortion strains the crystal by up to 1.3%, which is averaged out in the structure that is given."]}, "run_times": {"this_property": ["HSE06 single point with band energies, 2 runs (12 atoms, 5×5×5 k-mesh, bands at 15 k-points, spin-polarised): 76 to 77 s each on 16 vCPUs (AMD EPYC).", "HSE06 single point (12 atoms, 5×5×5 k-mesh, spin-polarised): 30 s on 16 vCPUs (AMD EPYC).", "Together these used 49 vCPU-minutes."]}}